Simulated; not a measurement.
{"formula": "SrSn3", "space_group": "R-3m", "property": "dilute substitutional solute", "of": {"solute": "Pd"}, "method": {"name": "r²SCAN supercell, relaxed in a fixed cell and corrected for its strain", "program": "dft", "known_error": "In pure non-magnetic metals, plain r²SCAN missed 22 measured heats of solution by 0.13 eV on average and up to 0.5, 32 changes of volume by 0.6 Å³ and up to 3.8, with transition metals' the worst, and 18 bindings with a vacancy by 0.07 eV and up to 0.2, and all three heats at saturation were 0.3 to 0.7 eV too high; no compound was checked."}, "notes": ["One atom of Pd took the place of one of Sn or Sr in a supercell of 48 atoms that repeats every 12.0 Å, and the atoms were relaxed in the fixed cell. Each of four unlike sites was calculated.", "An element's sites are numbered in the order in which the structure lists them.", "The values leave out spin–orbit coupling.", "The remaining notes are on the crystal's structure and ground state.", "r²SCAN puts grey tin, the reference for Sn, about 0.1 eV per atom too far below white tin, the metal (against the real difference in Mehl et al., arXiv:2010.07168). So a metal's formation energy can be about 0.1 eV too high for each Sn atom, as our fit to measured intermetallics also finds, with a wide scatter. That changes its energy above the hull only where elemental Sn is a competing phase."], "structure": {"cell": {"a": 6.918, "c": 34.377}, "sites": [["Sr", "6c", 0, 0, 0.138], ["Sr", "6c", 0, 0, 0.2969], ["Sn", "18h", 0.1451, 0.8549, 0.4519], ["Sn", "18h", 0.1556, 0.8444, 0.0464]], "relaxed_in": "r²SCAN", "starting_structure": "a calculated one from the Materials Project"}, "values": {"replaces": "Sn", "site": ["Sn", "18h", 0.1556, 0.8444, 0.0464], "heat_of_solution_from_its_element_eV": -0.44, "chemical_potential_of_the_replaced_atom_for_that_heat_from_its_element_eV": 0.0, "heat_of_solution_at_saturation_eV": 0.7, "change_of_volume_Å3_per_solute_atom": -3.4}, "ground_state": {"method": "r²SCAN", "program": "dft", "energy_above_hull_meV_per_atom": 63, "magnetic_order": "none"}, "notes_on_the_results": {"notes": ["Its heat of solution on Sn2 is −0.44 eV, counted from fcc Pd (space group Fm-3m, ferromagnetic in r²SCAN, unlike the real metal; the moments lower that metal by about 10 meV per Pd atom), so dissolving it gives off heat. By these energies the host lies above a mixture of other phases, and so can't grow in equilibrium. The conditions that those would set stand in for its growth, with a chemical potential, counted from the element at 0 K, of 0.00 eV for Sn. The heat would be −0.04 eV on Sn1, 0.19 eV on Sr2 and 0.25 eV on Sr1. At saturation the heat on Sn2 is 0.70 eV, with chemical potentials, counted from the elements at 0 K, of −1.14 eV for Pd and 0.00 eV for Sn, in equilibrium with elemental Sn, solid SrSn₂ (structure by analogy) and solid SrPdSn₃ from the Materials Project. That heat depends on how stable solid SrSn₂ really is, for which only a predicted structure was used. The higher the heat at saturation, the less dissolves. The host lies 63 meV per atom above its competing phases of other formulas, and is taken as level with them for the chemical potentials, which is a convention: setting them by the host and some of those phases could move a heat by many times that much.", "With the Pd on Sn2, relaxing moves the nearest atoms: 8 Sn by up to 0.17 Å inwards; 4 Sr by between 0.06 Å inwards and 0.10 Å outwards. The Pd ends 0.78 Å off the site, and as nearest neighbours has 4 Sn at 2.77 Å and 1 Sr at 2.99 Å. By the cell's stress and the host's bulk modulus, each atom of Pd would shrink the crystal by 3.4 Å³, or 12% of a mean atom's volume. The Pd has next to no moment.", "On Sn1 the Pd would change the volume by −11.5 Å³, and has 4 Sn at 2.74 Å and 4 Sr at 3.57 to 3.87 Å. On Sr2 it would change the volume by −17.7 Å³, ends 1.58 Å off the site, and has 5 Sn at 2.67 to 2.87 Å. On Sr1 it would change the volume by −11.6 Å³, ends 1.53 Å off the site, and has 4 Sn at 2.67 to 2.73 Å and 1 Sr at 3.09 Å.", "No site between the atoms was calculated. Each cell was relaxed again after the Pd had been pushed 0.3 Å off its place, so that no symmetry could hold it. That gained no more than 0.02 eV. A lower form may still have been missed. Zero-point motion and the entropy of vibrations are left out."]}, "run_times": {"this_property": ["Choice of a supercell: 3 s on 16 vCPUs (AMD EPYC).", "r²SCAN single point (16 atoms, 324 k-points): 1.9 min on 4 vCPUs (Intel Xeon 6975P-C).", "r²SCAN single point, 14 runs: from 20 s (16 atoms, 324 k-points) to 6.8 min (48 atoms, 108 k-points) on 16 vCPUs, summing to 35 min.", "r²SCAN relaxation in a fixed cell, 12 runs (48 atoms, 18 k-points): from 48 s (4 steps) to 2.8 min (7 steps) on 16 vCPUs, summing to 24 min.", "Together these used 16 vCPU-hours.", "Its runs, timed or not, include those on the perfect crystal, but not any shared ones behind its elements' energies and its competing phases."]}}